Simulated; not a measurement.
{"case": "Ge in place of Al or Ga at the interface of Al₀.₂₅Ga₀.₇₅N on GaN(0001)", "method": "The results below are calculated by density functional theory, and not measured. Each follows the name of its functional. The learned potential PET-MAD relaxed 101 starting structures. From its lowest and displacements of the best, r²SCAN in our DFT code (PAW, 500 eV, Gaussian smearing of 0.1 eV) relaxed 22 to 0.02 eV/Å on a shifted 4×4 k-mesh, and gave the listed sites' values on 10×10. The cell keeps the clean superlattice's size. HSE06, also in our DFT code, ran on the whole cell at r²SCAN's structures. Its value is its difference from r²SCAN on 4×4, added to r²SCAN's. Taking that on 3×3 instead moves the energies and shifts that are given by up to 0.01 eV. Band edges are the bulk crystal's in the same functional, placed in the cell by the potential at its atoms. For the lower density, only each region's lowest site, and any undistorted rival of a distorted one, were relaxed again by r²SCAN in a wider cell, with spin where they had it and values on 5×5. The meshes leave a change of under about 0.03 eV between the densities unresolved. A site has spin only where a moment is given. Nothing has spin–orbit coupling.", "check_against_measurements": "Eight partition energies, of B, P and As between Si or Ge and SiGe and of Be and Zn at junctions on GaAs and InP, were compared with values worked out from measured concentrations, after scaling to the measured alloy where that differed. r²SCAN had the preferred side right in all eight and missed them by 0.05 eV (root mean square), and HSE06 by 0.07 eV, against 0.12 eV for guessing no preference. Arsenic was tested only against Ge, and the values on Si are means over two ordered alloys, of which that with 25% Ge gave P no preference. No measurement tested the segregation energies to the interface itself, the shifts, the offsets, any interstitial, any other dopant or host, or any other sort of junction.", "numerical_checks": "In 13 cases at such junctions, r²SCAN single points in VASP came within 0.02 eV of our DFT code's for one segregation energy each and any shift, and a finer k-mesh moved those by up to 0.02 eV. A longer search found no lower site for that energy. In eight more, with Li, Na, Cu, Br, Tl, Pb, Sc and Cd, r²SCAN in VASP came within 0.03 eV.", "limits": "This is one ordered interface at 0 K, with one dopant atom in each cell. It has no steps, dislocations, vacancies, clusters or second phases, which can dominate a real sample, and nothing tests whether so much of the dopant would dissolve.", "interface": "Calculated figures here are r²SCAN's, unless another method is named. The cell is a coherent (0001) superlattice of 23 Å of GaN and 23 Å of Al₀.₂₅Ga₀.₇₅N, in the wurtzite structure, at r²SCAN's lattice constant of GaN (a = 3.183 Å). The Al₀.₂₅Ga₀.₇₅N is stretched by 0.7% in the plane. The Al₀.₂₅Ga₀.₇₅N is an ordered stand-in for the random alloy, in which every N has one Al and three Ga neighbours. The two interfaces have opposite polarisation charges, and the doped one, in the cell's middle, has the Al₀.₂₅Ga₀.₇₅N on the Ga-polar face. In the clean cell no carriers screen those charges, so an electron's energy changes by −0.09 eV/nm upwards through the GaN and by +0.09 through the Al₀.₂₅Ga₀.₇₅N. These fields depend on the layers' thicknesses, and a dopant's carriers can screen them. The atoms and the period were relaxed in r²SCAN from the ideal lattice's sites. No intermixed or stepped interface was tried, and there are no dislocations.", "definitions": "The segregation energy is that of the cell with Ge on the lowest site found at the interface, less that with it on the lowest found in one side's interior, both in place of Al or Ga. It is negative where the dopant prefers the interface, which reaches from about 3.8 Å under the boundary to 2.6 Å over it. The boundary is the height at which GaN, below, meets Al₀.₂₅Ga₀.₇₅N. The energies in sites count from that lowest site at the interface. Every cell is neutral and has one dopant, so in an interior too the dopants form a sheet. Its carriers can pass to the other side, 1 to 2 nm away, so that reference isn't a bulk crystal's at a set Fermi level. The shift is the rise that the dopant gives to the bands of Al₀.₂₅Ga₀.₇₅N against those of GaN, from the electrostatic potential at each side's deep atoms, followed along its slope to the boundary. Only one of the cell's two interfaces is doped. An offset is the edge of Al₀.₂₅Ga₀.₇₅N less that of GaN. Sites that replace different atoms are compared at the chemical potentials that the crystals GaN and AlGa₃N₄ set. It wasn't tried in place of N or as an interstitial, where it may lie lower.", "warnings": ["Some of these results are doubtful; see the notes after them."], "dopant_density_in_1e14_per_cm2": 2.85, "segregation_energy_eV": {"from the interior of GaN": {"r2SCAN": 0.04, "HSE06": 0.04}, "from the interior of Al₀.₂₅Ga₀.₇₅N": {"r2SCAN": -0.03, "HSE06": -0.03}}, "band_offset_shift_eV": {"r2SCAN": null, "HSE06": null}, "lowest_site_at_the_interface": {"relaxed_in": "r2SCAN", "place": "the third atomic layer of GaN", "sort": "in place of Ga", "height_over_the_boundary_A": -3.6, "neighbours": "4 N at 1.90 Å", "replaces_atom": 63}, "partition_energy_eV": {"inside Al₀.₂₅Ga₀.₇₅N less inside GaN": {"r2SCAN": 0.07, "HSE06": 0.07}}, "band_offsets_eV": {"r2SCAN": {"clean": {"valence": -0.21, "conduction": 0.32}}, "HSE06": {"clean": {"valence": -0.21, "conduction": 0.3}}}, "at_a_lower_density_in_r2SCAN": {"dopant_density_in_1e14_per_cm2": 0.95, "segregation_energy_eV": {"from the interior of GaN": 0.05, "from the interior of Al₀.₂₅Ga₀.₇₅N": -0.07}, "band_offset_shift_eV": null, "neighbours_at_the_interface": "4 N at 1.88 to 1.89 Å"}, "sites": [{"relaxed_in": "r2SCAN", "place": "the interior of GaN", "sort": "in place of Ga", "height_over_the_boundary_A": -11.3, "neighbours": "4 N at 1.90 Å", "replaces_atom": 37, "counts_as_the_interface": false, "energy_eV": {"r2SCAN": -0.04, "HSE06": -0.04}}, {"relaxed_in": "r2SCAN", "place": "the fifth atomic layer of GaN", "sort": "in place of Ga", "height_over_the_boundary_A": -6.2, "neighbours": "4 N at 1.90 Å", "replaces_atom": 53, "counts_as_the_interface": false, "energy_eV": {"r2SCAN": -0.02}}, {"relaxed_in": "r2SCAN", "place": "the third atomic layer of GaN", "sort": "in place of Ga", "height_over_the_boundary_A": -3.6, "neighbours": "4 N at 1.90 Å", "replaces_atom": 63, "counts_as_the_interface": true, "energy_eV": {"r2SCAN": 0.0, "HSE06": 0.0}, "band_offset_shift_eV": {"r2SCAN": null, "HSE06": null}}, {"relaxed_in": "r2SCAN", "place": "the first atomic layer of GaN", "sort": "in place of Ga", "height_over_the_boundary_A": -1.0, "neighbours": "4 N at 1.89 to 1.90 Å", "replaces_atom": 71, "counts_as_the_interface": true, "energy_eV": {"r2SCAN": 0.02, "HSE06": 0.02}, "band_offset_shift_eV": {"r2SCAN": null, "HSE06": null}}, {"relaxed_in": "r2SCAN", "place": "the first atomic layer of GaN", "sort": "in place of Ga", "height_over_the_boundary_A": -1.0, "neighbours": "4 N at 1.90 to 1.91 Å", "replaces_atom": 69, "counts_as_the_interface": true, "energy_eV": {"r2SCAN": 0.05}, "band_offset_shift_eV": {"r2SCAN": null}}, {"relaxed_in": "r2SCAN", "place": "the second atomic layer of Al₀.₂₅Ga₀.₇₅N", "sort": "in place of Al", "height_over_the_boundary_A": 1.6, "neighbours": "4 N at 1.89 to 1.90 Å", "replaces_atom": 79, "counts_as_the_interface": true, "energy_eV": {"r2SCAN": 0.02}, "band_offset_shift_eV": {"r2SCAN": null}}, {"relaxed_in": "r2SCAN", "place": "the interior of Al₀.₂₅Ga₀.₇₅N", "sort": "in place of Ga", "height_over_the_boundary_A": 11.8, "neighbours": "4 N at 1.90 to 1.92 Å", "replaces_atom": 109, "counts_as_the_interface": false, "energy_eV": {"r2SCAN": 0.15}}, {"relaxed_in": "r2SCAN", "place": "the interior of Al₀.₂₅Ga₀.₇₅N", "sort": "in place of Al", "height_over_the_boundary_A": 11.8, "neighbours": "4 N at 1.89 to 1.90 Å", "replaces_atom": 111, "counts_as_the_interface": false, "energy_eV": {"r2SCAN": 0.03, "HSE06": 0.03}}], "change_in_an_electrons_potential_energy": {"about": "In r²SCAN, with the dopant on that lowest site: the median over the other atoms in slices of 4 Å, against the deep atoms of GaN.", "height_over_the_boundary_A": [-22, -18, -14, -10, -6, -2, 2, 6, 10, 14, 18, 22], "eV": [0.26, 0.22, 0.13, -0.06, -0.47, -0.52, -0.23, 0.01, 0.13, 0.21, 0.24, 0.26]}, "why_null": ["For r²SCAN's shift, HSE06's shift, the lower density's shift and a shift in sites: the doped cell has a partly filled band or bent bands, so that the shift depends on where it's read."], "structures": {"about": "Cartesian positions in Å, both relaxed in r²SCAN. The doped one has the lowest site at the interface, and began from PET-MAD's relaxed structure. Atoms count from 1.", "cell": [[6.3656, 0.0, 0.0], [-3.1828, 5.5127, 0.0], [0.0, 0.0, 46.383]], "boundary_z": 23.05, "clean": ["N -0.001 1.840 0.713", "N -1.591 4.593 0.712", "N 3.182 1.838 0.668", "N 1.589 4.593 0.713", "Ga 1.595 0.922 1.338", "Ga 4.768 0.922 1.338", "Ga -0.001 3.675 1.350", "Ga 3.181 3.670 1.338", "N 1.592 0.920 3.293", "N 4.771 0.920 3.293", "N -0.001 3.675 3.301", "N 3.181 3.673 3.293", "Ga -0.001 1.837 3.931", "Ga -1.594 4.595 3.931", "Ga 3.181 1.838 3.934", "Ga 1.591 4.595 3.931", "N -0.001 1.837 5.886", "N -1.593 4.594 5.886", "N 3.181 1.838 5.888", "N 1.591 4.594 5.886", "Ga 1.590 0.919 6.523", "Ga 4.773 0.919 6.524", "Ga -0.001 3.675 6.521", "Ga 3.181 3.676 6.523", "N 1.590 0.919 8.478", "N 4.773 0.919 8.478", "N -0.002 3.675 8.477", "N 3.181 3.675 8.478", "Ga -0.001 1.838 9.114", "Ga -1.593 4.594 9.114", "Ga 3.181 1.838 9.114", "Ga 1.590 4.594 9.114", "N -0.001 1.838 11.069", "N -1.593 4.594 11.069", "N 3.182 1.838 11.069", "N 1.590 4.594 11.069", "Ga 1.590 0.919 11.705", "Ga 4.773 0.919 11.706", "Ga -0.002 3.675 11.706", "Ga 3.181 3.675 11.705", "N 1.590 0.919 13.660", "N 4.773 0.919 13.660", "N -0.001 3.676 13.660", "N 3.181 3.676 13.660", "Ga -0.001 1.838 14.297", "Ga -1.593 4.594 14.297", "Ga 3.182 1.838 14.297", "Ga 1.590 4.594 14.297", "N -0.001 1.838 16.252", "N -1.592 4.594 16.251", "N 3.181 1.838 16.251", "N 1.590 4.594 16.252", "Ga 1.590 0.919 16.888", "Ga 4.773 0.919 16.888", "Ga -0.001 3.676 16.890", "Ga 3.181 3.676 16.888", "N 1.590 0.919 18.842", "N 4.773 0.919 18.842", "N -0.001 3.676 18.845", "N 3.181 3.676 18.842", "Ga -0.001 1.837 19.480", "Ga -1.594 4.595 19.480", "Ga 3.181 1.838 19.478", "Ga 1.591 4.595 19.480", "N -0.001 1.835 21.436", "N -1.595 4.596 21.436", "N 3.181 1.838 21.430", "N 1.593 4.596 21.436", "Ga 1.592 0.920 22.075", "Ga 4.771 0.920 22.074", "Ga -0.001 3.675 22.064", "Ga 3.182 3.674 22.075", "N 1.621 0.937 24.034", "N 4.742 0.937 24.034", "N -0.001 3.675 24.010", "N 3.182 3.640 24.034", "Ga -0.001 1.838 24.651", "Ga -1.592 4.594 24.651", "Al 3.182 1.838 24.638", "Ga 1.590 4.594 24.651", "N 0.000 1.873 26.607", "N -1.561 4.576 26.607", "N 3.182 1.838 26.532", "N 1.560 4.576 26.607", "Ga 1.597 0.923 27.211", "Ga 4.767 0.923 27.212", "Al 0.000 3.675 27.207", "Ga 3.182 3.668 27.211", "N 1.624 0.938 29.168", "N 4.741 0.938 29.168", "N 0.000 3.675 29.098", "N 3.182 3.637 29.168", "Ga 0.000 1.844 29.773", "Ga -1.586 4.591 29.772", "Al 3.183 1.838 29.773", "Ga 1.586 4.591 29.773", "N 0.000 1.875 31.730", "N -1.559 4.575 31.729", "N 3.183 1.838 31.663", "N 1.559 4.575 31.730", "Ga 1.597 0.922 32.336", "Ga 4.769 0.922 32.336", "Al 0.000 3.675 32.334", "Ga 3.183 3.669 32.336", "N 1.624 0.938 34.292", "N 4.742 0.938 34.292", "N 0.000 3.675 34.224", "N 3.183 3.638 34.292", "Ga 0.000 1.844 34.898", "Ga -1.586 4.591 34.898", "Al 3.183 1.838 34.897", "Ga 1.586 4.591 34.898", "N 0.000 1.876 36.855", "N -1.559 4.575 36.855", "N 3.183 1.838 36.787", "N 1.559 4.575 36.855", "Ga 1.596 0.922 37.460", "Ga 4.769 0.922 37.460", "Al 0.000 3.675 37.459", "Ga 3.182 3.669 37.460", "N 1.623 0.938 39.417", "N 4.742 0.938 39.417", "N 0.000 3.676 39.350", "N 3.182 3.638 39.417", "Ga 0.000 1.844 40.023", "Ga -1.586 4.591 40.023", "Al 3.182 1.838 40.020", "Ga 1.586 4.591 40.023", "N -0.001 1.876 41.980", "N -1.559 4.575 41.980", "N 3.182 1.838 41.909", "N 1.558 4.575 41.980", "Ga 1.597 0.923 42.584", "Ga 4.767 0.923 42.584", "Al -0.001 3.675 42.585", "Ga 3.182 3.668 42.584", "N 1.625 0.939 44.540", "N 4.738 0.939 44.540", "N -0.001 3.675 44.478", "N 3.182 3.635 44.540", "Ga -0.001 1.842 45.144", "Ga -1.589 4.592 45.143", "Al 3.182 1.838 45.152", "Ga 1.587 4.592 45.144"], "doped": ["N -0.002 1.855 0.732", "N -1.591 4.609 0.732", "N 3.181 1.853 0.687", "N 1.588 4.609 0.732", "Ga 1.595 0.937 1.354", "Ga 4.767 0.937 1.354", "Ga -0.002 3.691 1.366", "Ga 3.181 3.685 1.354", "N 1.592 0.936 3.310", "N 4.771 0.936 3.310", "N -0.002 3.691 3.318", "N 3.181 3.689 3.310", "Ga -0.002 1.852 3.943", "Ga -1.594 4.610 3.943", "Ga 3.181 1.853 3.947", "Ga 1.591 4.610 3.943", "N -0.002 1.853 5.901", "N -1.594 4.610 5.901", "N 3.181 1.853 5.903", "N 1.590 4.610 5.901", "Ga 1.590 0.934 6.532", "Ga 4.773 0.934 6.532", "Ga -0.002 3.691 6.529", "Ga 3.181 3.691 6.532", "N 1.589 0.935 8.492", "N 4.772 0.935 8.492", "N -0.002 3.691 8.491", "N 3.181 3.691 8.492", "Ga -0.002 1.854 9.117", "Ga -1.593 4.610 9.117", "Ga 3.181 1.853 9.118", "Ga 1.589 4.610 9.117", "N -0.002 1.853 11.082", "N -1.594 4.610 11.082", "N 3.180 1.853 11.083", "N 1.589 4.609 11.082", "Ga 1.588 0.934 11.702", "Ga 4.772 0.934 11.702", "Ga -0.003 3.691 11.702", "Ga 3.180 3.692 11.702", "N 1.587 0.934 13.673", "N 4.772 0.934 13.673", "N -0.004 3.691 13.673", "N 3.179 3.692 13.673", "Ga -0.003 1.854 14.288", "Ga -1.594 4.609 14.288", "Ga 3.179 1.853 14.280", "Ga 1.587 4.609 14.288", "N -0.004 1.854 16.269", "N -1.595 4.609 16.270", "N 3.179 1.853 16.257", "N 1.587 4.609 16.270", "Ga 1.589 0.935 16.863", "Ga 4.769 0.935 16.862", "Ga -0.004 3.691 16.887", "Ga 3.179 3.688 16.863", "N 1.623 0.955 18.868", "N 4.735 0.954 18.867", "N -0.004 3.691 18.857", "N 3.179 3.649 18.868", "Ga -0.004 1.868 19.512", "Ga -1.583 4.602 19.513", "Ge 3.179 1.852 19.490", "Ga 1.574 4.601 19.512", "N -0.006 1.852 21.453", "N -1.599 4.610 21.453", "N 3.176 1.853 21.386", "N 1.586 4.610 21.453", "Ga 1.576 0.929 22.109", "Ga 4.777 0.928 22.109", "Ga -0.007 3.690 22.109", "Ga 3.176 3.701 22.109", "N 1.620 0.954 24.047", "N 4.733 0.953 24.047", "N -0.006 3.690 24.037", "N 3.177 3.650 24.048", "Ga -0.006 1.854 24.690", "Ga -1.596 4.608 24.690", "Al 3.177 1.852 24.678", "Ga 1.584 4.608 24.690", "N -0.006 1.888 26.632", "N -1.567 4.591 26.632", "N 3.177 1.852 26.557", "N 1.556 4.591 26.632", "Ga 1.592 0.938 27.252", "Ga 4.762 0.938 27.252", "Al -0.006 3.690 27.244", "Ga 3.177 3.682 27.252", "N 1.620 0.953 29.197", "N 4.736 0.953 29.197", "N -0.005 3.690 29.126", "N 3.178 3.652 29.198", "Ga -0.005 1.860 29.811", "Ga -1.590 4.605 29.811", "Al 3.178 1.853 29.811", "Ga 1.580 4.605 29.811", "N -0.004 1.890 31.760", "N -1.563 4.590 31.760", "N 3.179 1.853 31.693", "N 1.554 4.590 31.760", "Ga 1.593 0.937 32.371", "Ga 4.764 0.937 32.372", "Al -0.004 3.690 32.370", "Ga 3.179 3.684 32.372", "N 1.620 0.953 34.322", "N 4.738 0.953 34.323", "N -0.004 3.690 34.255", "N 3.179 3.653 34.322", "Ga -0.004 1.859 34.931", "Ga -1.589 4.606 34.931", "Al 3.179 1.853 34.930", "Ga 1.582 4.606 34.932", "N -0.003 1.891 36.883", "N -1.562 4.590 36.883", "N 3.180 1.853 36.816", "N 1.556 4.590 36.883", "Ga 1.594 0.937 37.490", "Ga 4.766 0.937 37.491", "Al -0.003 3.690 37.489", "Ga 3.180 3.684 37.491", "N 1.621 0.953 39.443", "N 4.739 0.953 39.443", "N -0.003 3.691 39.376", "N 3.180 3.653 39.444", "Ga -0.003 1.859 40.050", "Ga -1.588 4.606 40.050", "Al 3.180 1.853 40.047", "Ga 1.583 4.606 40.050", "N -0.002 1.891 42.004", "N -1.561 4.591 42.004", "N 3.181 1.853 41.933", "N 1.556 4.591 42.004", "Ga 1.596 0.938 42.608", "Ga 4.765 0.938 42.608", "Al -0.002 3.691 42.609", "Ga 3.181 3.683 42.608", "N 1.624 0.955 44.562", "N 4.738 0.955 44.562", "N -0.002 3.691 44.499", "N 3.181 3.651 44.562", "Ga -0.002 1.858 45.164", "Ga -1.589 4.607 45.164", "Al 3.181 1.853 45.173", "Ga 1.586 4.607 45.164"]}, "notes_on_the_results": {"warnings": ["The cell's built-in field acts on any carriers that the dopant frees, so its values depend on the layers' thickness."]}, "run_times": ["r²SCAN relaxation in our DFT code, 23 runs (144 atoms): 77 to 393 s each on 16 vCPUs (AMD EPYC).", "search of the dopant's sites with the learned potential PET-MAD (144 atoms): 191 s on 16 vCPUs (AMD EPYC).", "r²SCAN single point in our DFT code, 27 runs (4 to 144 atoms): 7 to 564 s each on 16 vCPUs (AMD EPYC).", "r²SCAN single point in our DFT code, 2 runs (144 atoms): 237 to 301 s each on 32 vCPUs (AMD EPYC).", "run in our DFT code that needed a larger machine (144 atoms): 211 s on 16 vCPUs (AMD EPYC).", "HSE06 single point in our DFT code (144 atoms): 93 s on 60 vCPUs (AMD EPYC).", "HSE06 single point in our DFT code, 8 runs (144 atoms): 99 to 233 s each on 32 vCPUs (AMD EPYC).", "HSE06 single point in our DFT code, 3 runs (4 to 144 atoms): 9 to 199 s each on 16 vCPUs (AMD EPYC).", "r²SCAN relaxation in our DFT code, 4 runs (432 atoms): 251 to 749 s each on 32 vCPUs (AMD EPYC).", "r²SCAN single point in our DFT code, 4 runs (432 atoms): 668 to 1,191 s each on 60 vCPUs (Intel Xeon).", "r²SCAN band edges of a bulk crystal in our DFT code, 4 runs (4 to 16 atoms): 6 to 23 s each on 16 vCPUs (AMD EPYC).", "HSE06 band edges of a bulk crystal in our DFT code, 2 runs (4 to 16 atoms): 10 to 40 s each on 16 vCPUs (AMD EPYC)."]}